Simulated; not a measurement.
{"formula": "HfGeO4", "space_group": "I4_1/amd", "property": "Seebeck coefficient against doping and temperature", "of": {"carriers": "electrons"}, "method": {"name": "Boltzmann equation at a constant relaxation time, on HSE06's bands with spin–orbit coupling, as our own script fitted them to its levels and r²SCAN's", "program": "The DFT code and BoltzTraP2 26.3.1", "known_error": "In our only tests with gaps over 1 eV in r²SCAN, on three oxides and TiCoSb, whose gaps reach 2.2 eV, it fell short of all 14 measured coefficients, typically by a third."}, "notes": ["BoltzTraP2 interpolated the bands from 136 k-points that symmetry leaves distinct, and misses further points near the edges by about 2 meV.", "Each mass is that of one parabolic band with as many electrons and the same conductivity or Seebeck coefficient.", "The values without an axis are for grains of all orientations side by side.", "While one sign of carrier conducts, the coefficient depends on how the relaxation time changes with energy, and not on its length. The second set of values has scattering in proportion to the density of states, which in doped crystals missed measurements by more, nearly always falling short, and sometimes had the wrong sign.", "The highest power factor is sought among the dopings of 10¹⁷ to 10²¹ per cm³ that give the coefficient the carriers' own sign, and leave the Fermi level within 0.5 eV of the gap.", "Doping only moves the Fermi level in the static crystal's bands, which is crude at 10²¹ per cm³. Phonon drag and polarons are left out, and whether the crystal can be so doped or so heated isn't calculated.", "The remaining notes are on the crystal's structure and ground state.", "The gap in r²SCAN is typically 20 to 30% too narrow, by our tests."], "caution": "Some of these results are doubtful; see the notes after them.", "values": {"net_doping_per_cm3": [1e+18, 1e+19, 1e+20, 1e+21], "seebeck_coefficient_microvolt_per_K": {"300 K": [-396, -207, -66, null], "600 K": [-488, -293, -121, null], "900 K": [-543, -346, -164, null]}, "seebeck_coefficient_with_scattering_by_density_of_states_microvolt_per_K": {"300 K": [-345, -162, -39, null], "600 K": [-435, -242, -79, null], "900 K": [-487, -291, -113, null]}, "seebeck_coefficient_by_axis_microvolt_per_K": {"a": {"300 K": [-396, -206, -65, null], "600 K": [-486, -291, -119, null], "900 K": [-540, -344, -161, null]}, "c": {"300 K": [-397, -208, -67, null], "600 K": [-490, -295, -124, null], "900 K": [-546, -350, -168, null]}}, "conductivity_over_relaxation_time_1e18_per_ohm_m_s": {"300 K": [0.059, 0.58, 5.4, null], "600 K": [0.056, 0.56, 5.2, null], "900 K": [0.053, 0.53, 5.0, null]}, "conductivity_over_relaxation_time_by_axis_1e18_per_ohm_m_s": {"a": {"300 K": [0.052, 0.51, 4.7, null], "600 K": [0.049, 0.48, 4.5, null], "900 K": [0.046, 0.45, 4.3, null]}, "c": {"300 K": [0.073, 0.73, 6.9, null], "600 K": [0.07, 0.7, 6.7, null], "900 K": [0.068, 0.67, 6.5, null]}}, "fermi_level_above_the_conduction_band_bottom_eV": {"300 K": [-0.05, 0.02, 0.15, null], "600 K": [-0.16, -0.04, 0.14, null], "900 K": [-0.3, -0.11, 0.11, null]}, "conductivity_mass_in_electron_masses": {"300 K": [0.48, 0.48, 0.52, null], "600 K": [0.5, 0.51, 0.54, null], "900 K": [0.53, 0.53, 0.56, null]}, "seebeck_mass_in_electron_masses": {"300 K": [0.47, 0.47, 0.49, null], "600 K": [0.48, 0.48, 0.49, null], "900 K": [0.49, 0.49, 0.5, null]}, "highest_power_factor_over_relaxation_time_1e10_W_per_m_K2_s": {"300 K": 2.8, "600 K": 7.7, "900 K": 14}, "doping_at_that_power_factor_per_cm3": {"300 K": 3e+19, "600 K": 8e+19, "900 K": 1e+20}, "seebeck_coefficient_at_that_power_factor_microvolt_per_K": {"300 K": -130, "600 K": -136, "900 K": -139}, "gap_of_these_bands_eV": 6.25}, "structure": {"origin_choice": 2, "cell": {"a": 6.671, "c": 6.258}, "sites": [["Hf", "4a", 0, 0.75, 0.125], ["Ge", "4b", 0, 0.25, 0.375], ["O", "16h", 0, 0.0624, 0.1814]], "relaxed_in": "r²SCAN", "starting_structure": "a calculated one from the Open Quantum Materials Database"}, "ground_state": {"method": "r²SCAN", "program": "dft", "energy_above_hull_meV_per_atom": 20, "magnetic_order": "none"}, "notes_on_the_results": {"notes": ["The bands are r²SCAN's, corrected by a fit to HSE06's own levels at 36 k-points. Near the edges the fit misses a point that is left out of it by about 7 meV, on average.", "The bands have a gap of 6.25 eV, against a gap of 5.06 eV in r²SCAN with spin–orbit coupling.", "Within 0.3 eV of their bottom, the conduction bands have minima at Γ (one valley).", "A null Seebeck coefficient at one doping is where the Fermi level would lie over 0.5 eV beyond the gap, which wasn't calculated.", "The remaining notes are on the crystal's structure and ground state.", "The crystal lies 20 meV per atom above another structure of this formula, a measured one (COD 1001684) in space group I4_1/a."]}, "run_times": {"this_property": ["r²SCAN+SOC single point with band energies, 3 runs (12 atoms, 4×4×4 k-mesh): from 6 s (bands at 16 k-points) to 22 s (bands at 101 k-points) on 16 vCPUs (AMD EPYC), summing to 42 s.", "r²SCAN+SOC single point with band energies, 3 runs (12 atoms, 4×4×4 k-mesh): from 16 s (bands at 6 k-points) to 19 s (bands at 10 k-points) on 4 vCPUs (AMD EPYC), summing to 52 s.", "Gaussian-process model of a hybrid's correction to the bands, 3 runs: 1 to 2 s each on 4 vCPUs (AMD EPYC), summing to 5 s.", "HSE06+SOC single point with band energies, 2 runs (12 atoms, 3×3×3 k-mesh, light settings): 45 s (bands at 12 k-points) and 65 s (bands at 18 k-points) on 16 vCPUs (AMD EPYC).", "BoltzTraP2, band interpolation and Boltzmann transport (12 atoms, 10 bands, 136 irreducible k-points): 7 s on 4 vCPUs (AMD EPYC).", "BoltzTraP2, band interpolation and search for valleys (12 atoms, 10 bands, 136 irreducible k-points): 3 s on 4 vCPUs (AMD EPYC).", "Together these used 45 vCPU-minutes."]}}